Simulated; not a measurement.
{"material": "amorphous Sb₄₂Te₅₈", "family": "infrared chalcogenide glasses", "design": {"base": "Te", "second": "Sb", "second_percent": 42, "third": null, "third_percent": 0, "fourth": null, "fourth_percent": 0}, "nominal_atomic_percent": {"Sb": 42.0, "Te": 58.0}, "method": "One cell of this glass, which learned potentials quenched from the melt and DFT then relaxed. One cell's values scatter about the glass's. The melts were cooled under a load, which was chosen to bring six trial glasses near their measured densities. So fast a quench leaves more disorder than a real glass has, and the composition may really crystallise or unmix. VASP then calculated the cells in r²SCAN+rVV10 at one k-point, without spin. A cell counts as relaxed if no force is over 0.15 eV/Å. A learned potential proposes how the ions follow a strain or a field, and directions in which it slides are pinned. That can leave one cell's modulus a fifth too high. The moduli are Voigt's averages, an upper bound. Neighbours are counted within 0.4 Å of the sum of their covalent radii but not across four-membered rings, and their means are over the atoms. The mean bond length averages each kind of bond's median. The formation energy is from the elements' crystals and molecules, whose runs had their own cutoff and k-meshes, with no correction. The electrons' responses are plain r²SCAN's. The spectrum is of independent electrons on a finer mesh, with the empty bands raised by HSE06's shift. Tauc's line is fitted where α is 100,000 to 400,000 per cm. The index is at 1550 nm, from that spectrum alone. The index leaves out the defects' absorption, below the Tauc gap or under 0.25 eV in r²SCAN. A nearly gapless cell's index can be a fifth from the others'.", "check_against_measurements": {"summary": "Against measurements on chalcogenide films and glasses, this method's mean error, and its root-mean-square error in a change, were: density 3% low and 4% (32 cases, and 1 with no value); Young's modulus 14% low and 20% (32 cases); index 7% high and 11% (18 cases); dielectric constant κ 4% high and 24% (8 cases, and 2 with no value); Tauc gap 22% low and 29% (27 cases). Over amorphous materials of all sorts, they were 1% high and 2% for 50 bond lengths, and 1% high and 13% for 53 coordination numbers. Between like materials the Tauc gap did no better than predicting no change. There were too few cases to judge dielectric constant κ. No formation energy or thermal conductivity was compared.", "properties": {"density": {"bar": "met", "least_change_taken_as_resolved": "10%"}, "Young's modulus": {"bar": "missed, with an error in a change of 20%, against a bar of 13% and 44% for predicting no change", "least_change_taken_as_resolved": "22%"}, "refractive index": {"bar": "missed, with an error in a change of 11%, against a bar of 3.5% and 22% for predicting no change", "least_change_taken_as_resolved": "13%"}, "mean bond length": {"bar": "missed, with an error in a change of 2.7% among films, against a bar of 2% and 22% for predicting no change", "least_change_taken_as_resolved": "4%"}, "mean coordination number": {"bar": "missed, with an error in a change of 13% (15% among films), against a bar of 10% and 69% for predicting no change", "least_change_taken_as_resolved": "17%"}}, "failed": {"Tauc gap, between like materials": "an error in a change of 29%, against a bar of 9% and 24% for predicting no change"}}, "atoms_in_the_cell": {"Sb": 42, "Te": 58}, "density_g_per_cm3": 5.859, "youngs_modulus_gpa": 19.674, "mean_coordination": 2.58, "mean_bond_length_angstrom": 2.879, "formation_energy_ev_per_atom": 0.014, "refractive_index": 4.944, "tauc_gap_ev": 0.615, "bulk_modulus_gpa": 16.362, "shear_modulus_gpa": 7.569, "hse06_gap_between_levels_at_gamma_ev": 0.822, "failures": ["It gave no response to a field. The electrons didn't reach self-consistency."], "structure_from_the_learned_potential": {"cubic_cell_side_angstrom": 14.991, "positions_angstrom": {"Sb": [[1.837, 13.872, 13.676], [10.172, 7.818, 4.162], [1.484, 1.633, 13.087], [4.923, 3.917, 13.662], [2.962, 11.417, 9.868], [13.634, 10.158, 5.911], [13.82, 10.55, 12.306], [4.607, 6.924, 9.951], [10.862, 13.767, 6.078], [13.592, 1.771, 4.759], [14.674, 2.264, 0.366], [5.406, 3.102, 2.628], [8.603, 12.881, 12.533], [4.436, 10.071, 1.109], [12.703, 13.194, 0.423], [10.235, 7.631, 10.198], [0.568, 7.299, 14.212], [10.564, 2.649, 1.654], [3.884, 14.658, 0.557], [7.234, 6.669, 1.236], [2.828, 1.717, 6.519], [6.217, 6.106, 5.618], [7.314, 1.027, 10.431], [3.584, 2.978, 10.188], [7.149, 12.558, 2.346], [2.496, 13.92, 3.079], [5.888, 14.184, 7.294], [11.655, 12.673, 9.836], [8.091, 1.029, 4.393], [1.735, 7.491, 10.121], [13.954, 4.372, 11.235], [12.658, 7.158, 13.901], [14.488, 6.407, 4.803], [2.953, 7.17, 2.325], [7.392, 10.039, 9.501], [11.607, 1.74, 8.863], [10.133, 9.69, 0.52], [8.606, 4.371, 7.876], [0.753, 13.278, 9.386], [4.188, 13.63, 11.95], [9.305, 4.119, 12.35], [4.317, 7.838, 7.221]], "Te": [[8.274, 4.017, 3.645], [5.402, 9.235, 11.317], [3.449, 0.195, 9.607], [6.827, 8.134, 3.777], [0.651, 5.738, 1.582], [1.605, 10.414, 0.805], [5.96, 0.591, 13.023], [1.731, 5.789, 7.69], [3.904, 5.099, 4.122], [10.416, 4.479, 5.581], [9.759, 12.745, 0.166], [13.633, 7.177, 7.449], [12.88, 12.515, 4.504], [13.873, 11.036, 9.078], [12.435, 4.328, 13.69], [4.7, 11.623, 3.477], [9.936, 11.755, 7.792], [12.809, 3.831, 2.906], [14.934, 14.933, 1.995], [11.365, 8.916, 7.077], [10.826, 4.838, 9.66], [6.778, 12.903, 9.758], [3.192, 2.748, 0.751], [12.164, 1.069, 14.617], [9.804, 0.356, 11.681], [13.344, 10.133, 0.133], [7.728, 13.085, 5.249], [6.093, 10.075, 6.964], [1.836, 9.544, 8.062], [1.726, 10.104, 12.245], [3.839, 12.208, 6.865], [9.086, 1.229, 7.645], [5.454, 12.269, 14.642], [14.369, 1.492, 11.141], [1.176, 3.034, 4.561], [8.082, 7.249, 8.089], [7.048, 0.397, 1.768], [12.926, 3.518, 7.014], [4.778, 1.003, 4.536], [1.054, 11.447, 3.3], [10.244, 6.701, 1.489], [1.684, 8.174, 4.751], [6.975, 3.909, 10.705], [13.198, 7.606, 11.17], [4.895, 3.425, 7.693], [13.057, 14.629, 7.685], [8.938, 6.895, 12.611], [7.529, 3.618, 14.762], [13.486, 13.418, 12.706], [12.978, 8.446, 3.537], [1.425, 5.167, 12.506], [9.935, 10.509, 3.208], [4.507, 6.589, 14.543], [0.969, 3.372, 8.942], [10.687, 0.392, 3.339], [1.274, 13.588, 6.585], [7.338, 9.262, 0.035], [10.367, 10.753, 11.674]]}}, "structure_relaxed_by_dft": {"cubic_cell_side_angstrom": 15.251, "positions_angstrom": {"Sb": [[1.88, 14.139, 13.942], [10.245, 7.973, 4.304], [1.459, 1.67, 13.425], [5.03, 4.062, 13.925], [2.855, 11.572, 10.174], [13.817, 10.432, 5.842], [14.128, 10.877, 12.735], [4.712, 7.07, 9.948], [11.009, 14.02, 6.163], [13.902, 1.784, 4.861], [14.86, 2.19, 0.43], [5.374, 3.375, 2.744], [8.71, 13.062, 12.854], [4.854, 10.293, 1.588], [12.916, 13.35, 0.48], [10.58, 7.507, 10.355], [0.533, 7.425, 14.406], [10.829, 2.634, 1.648], [3.992, 14.886, 0.533], [7.374, 6.664, 1.347], [2.8, 1.737, 6.412], [6.405, 6.219, 5.947], [7.462, 0.948, 10.619], [3.665, 3.005, 10.251], [7.252, 12.981, 2.291], [2.524, 14.161, 3.058], [6.073, 14.351, 7.421], [11.764, 12.912, 10.028], [8.218, 1.105, 4.451], [1.826, 7.622, 10.107], [14.318, 4.472, 11.422], [12.834, 7.268, 14.017], [14.569, 6.581, 4.882], [2.896, 7.373, 2.489], [7.559, 10.258, 9.472], [11.882, 1.672, 8.943], [10.211, 9.76, 0.589], [8.877, 4.475, 7.864], [0.651, 13.525, 9.7], [4.187, 13.984, 12.144], [9.424, 4.09, 12.535], [4.432, 7.992, 7.204]], "Te": [[8.446, 4.019, 3.611], [5.535, 9.418, 11.266], [3.518, 0.202, 9.801], [6.999, 8.129, 3.928], [0.629, 5.944, 1.543], [2.014, 10.347, 1.071], [5.956, 0.645, 13.21], [1.849, 5.895, 7.778], [3.907, 5.23, 4.277], [10.611, 4.375, 5.545], [9.829, 12.919, 0.222], [13.771, 7.338, 7.517], [13.036, 12.742, 4.469], [14.057, 11.303, 9.488], [12.684, 4.506, 13.83], [4.788, 12.17, 3.671], [10.139, 11.938, 7.87], [13.029, 3.802, 3.027], [15.099, 15.078, 1.978], [11.643, 9.238, 7.228], [11.038, 4.749, 9.766], [6.84, 13.037, 9.859], [3.342, 2.777, 0.694], [12.331, 1.179, 14.805], [9.858, 0.332, 12.049], [14.002, 10.706, 0.409], [7.869, 13.388, 5.366], [6.19, 10.249, 6.983], [1.781, 9.805, 8.25], [1.721, 10.373, 12.539], [3.864, 12.437, 7.123], [9.333, 1.117, 7.869], [5.607, 12.4, 15.066], [14.685, 1.622, 11.376], [1.14, 3.229, 4.616], [8.466, 7.314, 7.823], [7.138, 0.542, 1.839], [13.171, 3.501, 7.093], [4.717, 1.099, 4.377], [1.213, 11.601, 3.392], [10.416, 6.855, 1.636], [1.536, 8.339, 4.831], [7.168, 3.815, 10.819], [13.319, 7.806, 11.3], [4.858, 3.292, 7.681], [13.266, 14.789, 7.74], [9.185, 6.912, 12.749], [7.677, 3.703, 14.942], [13.581, 13.689, 13.003], [13.09, 8.628, 3.617], [1.473, 5.333, 12.74], [9.856, 10.619, 3.255], [4.663, 6.654, 14.998], [1.057, 3.498, 9.087], [10.806, 0.419, 3.392], [1.298, 13.679, 6.924], [7.54, 9.105, 15.084], [10.483, 11.041, 11.87]]}}, "run_times": ["melt and quench on a learned NEP in LAMMPS, and an anneal on PET-MAD-S 1.6, 6 runs (100 atoms): 1,102 to 1,599 s each on 4 vCPUs (AMD EPYC).", "r²SCAN+rVV10 relaxation in VASP, 6 runs (100 atoms): 582 to 2,059 s each on 16 vCPUs (AMD EPYC, Intel Xeon).", "r²SCAN response to a field in VASP, with no result, 3 runs: 116 to 14,755 s each on 16 vCPUs (AMD EPYC).", "r²SCAN+rVV10 elastic constants in VASP, 6 runs (100 atoms): 936 to 1,760 s each on 16 vCPUs (AMD EPYC, Intel Xeon).", "HSE06 levels in VASP, 4 runs (100 atoms): 153 to 319 s each on 16 vCPUs (AMD EPYC).", "r²SCAN optical spectrum in VASP, 4 runs (100 atoms): 553 to 1,247 s each on 16 vCPUs (AMD EPYC).", "r²SCAN response to a field in VASP (100 atoms): 6,305 s on 16 vCPUs (AMD EPYC)."]}